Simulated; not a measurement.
{"formula": "PdP2S6", "space_group": "C2", "property": "electric field gradients and quadrupole couplings", "method": {"name": "r²SCAN+rVV10", "program": "dft", "known_error": "In our tests on 74 crystals, 83 quadrupole couplings of various elements lay typically 10% from the measured ones, and within 25% four times in five, though small ones can be far off."}, "notes": ["The gradients are for atoms at rest. Vzz is the tensor's principal value of largest size. A coupling is the size of eQVzz/h, for the isotope's tabulated quadrupole moment Q (Stone, IAEA, INDC(NDS)-0833, 2021). A site's number counts its element's sites in the structure's order."], "caution": "The crystal's structure or ground state is in some doubt; see the notes after the results.", "values": {"sites": {"Pd": {"Vzz_1e21_V_per_m2": null}, "P": {"Vzz_1e21_V_per_m2": -1.05, "asymmetry": 0.21}, "S1": {"Vzz_1e21_V_per_m2": -18.4, "asymmetry": 0.74, "Vzz_axis": "at 86° to its shortest bond (to P)", "isotope": "33S", "quadrupole_coupling_size_MHz": 30.8, "highest_NQR_line_MHz": 16.7}, "S2": {"Vzz_1e21_V_per_m2": -18.6, "asymmetry": 0.72, "Vzz_axis": "at 86° to its shortest bond (to P)", "isotope": "33S", "quadrupole_coupling_size_MHz": 31.2, "highest_NQR_line_MHz": 16.9}, "S3": {"Vzz_1e21_V_per_m2": -18.7, "asymmetry": 0.72, "Vzz_axis": "at 85° to its shortest bond (to P)", "isotope": "33S", "quadrupole_coupling_size_MHz": 31.3, "highest_NQR_line_MHz": 17.0}}}, "structure": {"cell": {"a": 5.796, "b": 10.041, "c": 6.71, "beta": 106.09}, "sites": [["Pd", "2a", 0, 0, 0], ["P", "4c", 0.0541, 0.6668, 0.1678], ["S", "4c", 0.2357, 0.8402, 0.2465], ["S", "4c", 0.2389, 0.1591, 0.244], ["S", "4c", 0.2406, 0.0012, 0.7556]], "relaxed_in": "r²SCAN+rVV10", "starting_structure": "a calculated one from the Alexandria database"}, "ground_state": {"method": "r²SCAN+rVV10", "program": "dft", "energy_above_hull_meV_per_atom": 48, "magnetic_order": "none"}, "notes_on_the_results": {"notes": ["In 10²¹ V/m², Vzz comes out as +1.87 (asymmetry 0.14) at Pd. That isn't given as a value, since it's what is left of large parts that cancel, on which our codes have disagreed.", "By Löwdin's projections, S1's p orbital along the axis of Vzz holds 1.77 electrons, and the two across it 1.31 each on average; S2's p orbital along the axis of Vzz holds 1.78 electrons, and the two across it 1.32 each on average; S3's p orbital along the axis of Vzz holds 1.77 electrons, and the two across it 1.31 each on average. These counts move charge from anions to cations, so they compare only between sites with like neighbours, and to about 0.03 electron. In our tests such counts followed large changes of a gradient, but not always those of about 10%.", "The remaining notes are on the crystal's structure and ground state.", "At its size, the gap in r²SCAN+rVV10 is typically 20 to 40% too narrow, by our tests, and can be under half the real one."]}, "run_times": {"this_property": ["r²SCAN+rVV10 single point with electric field gradients (9 atoms, 245 k-points): 8 s on 16 vCPUs (AMD EPYC).", "r²SCAN+rVV10 single point (9 atoms, 245 k-points): 11 s on 16 vCPUs (AMD EPYC).", "Together these used 5.1 vCPU-minutes."]}}